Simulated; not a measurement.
{"series": "Capture at the levels of Mg_Al–H_i in wurtzite AlN", "what_changes": "the charge", "about": "These values are gathered from the members' own records, and the series may have further members that aren't given here. A pair of members is compared in the methods that have both. The methods disagree on it if two put it in opposite orders, each by more than any stated margin, and it's otherwise too close to tell if one is within that margin. Signs are counted likewise. A percentage is null where the mean size is within the margin. Agreement between methods doesn't show that they're right.", "quantities": [{"quantity": "the level above the valence band, in eV", "methods_and_checks": ["DFT, in supercells of 120 to 224 sites, with the screened hybrid HSE06, r²SCAN with 1/ε∞ of exact exchange (DD-r²SCAN), the middle-range hybrid HISS and plain r²SCAN. Each has its own band edges and its own curves, along the line between the two charges' minima. A small v is a vacancy. HSE06's levels passed their lab check, missing 55 measured ones, mostly in Si, Ge and GaN, by 0.13 eV on average (10% of the gap), while HISS's and r²SCAN's failed it. HSE06's differences within a host missed by 0.14 eV, nearly their own mean size, its only three in oxides were about 0.4 eV too shallow, and no gate oxide or silicon nitride was checked."], "members": [{"member": "(+1/0)", "note": "It's outside the gap in r²SCAN.", "HSE06": 0.11, "HISS": 0.5, "r²SCAN": -0.19}, {"member": "(0/-1)", "note": "-1 is never the stable charge. Its own record has further notes.", "HSE06": 5.14, "DD-r²SCAN": 5.63, "HISS": 5.78, "r²SCAN": 4.42}, {"member": "(-1/-2)", "note": "-1 is never the stable charge. Its own record has further notes.", "HSE06": 2.89, "DD-r²SCAN": 3.38, "HISS": 3.29, "r²SCAN": 2.37}]}, {"quantity": "the mean of the two charges' relaxation energies, in eV", "methods_and_checks": ["DFT, in supercells of 120 to 224 sites, with the screened hybrid HSE06, r²SCAN with 1/ε∞ of exact exchange (DD-r²SCAN), the middle-range hybrid HISS and plain r²SCAN. Each has its own band edges and its own curves, along the line between the two charges' minima. A small v is a vacancy. These missed their lab check: 20 in HSE06, mostly in GaN, were too large by 0.17 eV on average (53% of their mean), as an offset and not a factor, though changes within a host were good to 28%."], "members": [{"member": "(+1/0)", "note": "HSE06's, DD-r²SCAN's and r²SCAN's rest on an extended curve.", "HSE06": 0.66, "DD-r²SCAN": 0.83, "HISS": 0.93, "r²SCAN": 0.33}, {"member": "(0/-1)", "note": "-1 is never the stable charge. Its own record has further notes. HSE06's, DD-r²SCAN's, HISS's and r²SCAN's rest on an extended curve.", "HSE06": 2.94, "DD-r²SCAN": 2.97, "HISS": 3.08, "r²SCAN": 2.85}, {"member": "(-1/-2)", "note": "-1 is never the stable charge. Its own record has further notes.", "HSE06": 1.37, "DD-r²SCAN": 1.48, "HISS": 1.55, "r²SCAN": 1.28}], "agreement": {"margin": 0.03, "all methods": {"on_each_member's_sign": {"agree": 3, "disagree": 0}, "on_each_pair's_order": {"agree": 3, "disagree": 0}}, "DD-r²SCAN against HSE06": {"on_each_member's_sign": {"agree": 3, "disagree": 0}, "on_each_pair's_order": {"agree": 3, "disagree": 0}, "mean_difference": 0.103, "mean_absolute_difference_as_percent_of_the_mean_size": 6.2, "mean_absolute_difference_in_changes_between_members_as_percent_of_their_mean_size": 6.1}, "HISS against HSE06": {"on_each_member's_sign": {"agree": 3, "disagree": 0}, "on_each_pair's_order": {"agree": 3, "disagree": 0}, "mean_difference": 0.197, "mean_absolute_difference_as_percent_of_the_mean_size": 11.9, "mean_absolute_difference_in_changes_between_members_as_percent_of_their_mean_size": 5.7}, "r²SCAN against HSE06": {"on_each_member's_sign": {"agree": 3, "disagree": 0}, "on_each_pair's_order": {"agree": 3, "disagree": 0}, "mean_difference": -0.17, "mean_absolute_difference_as_percent_of_the_mean_size": 10.3, "mean_absolute_difference_in_changes_between_members_as_percent_of_their_mean_size": 10.5}}}, {"quantity": "the classical barrier to capturing an electron, in eV, where the level is in the gap and the curves give one under 2.5", "methods_and_checks": ["DFT, in supercells of 120 to 224 sites, with the screened hybrid HSE06, r²SCAN with 1/ε∞ of exact exchange (DD-r²SCAN), the middle-range hybrid HISS and plain r²SCAN. Each has its own band edges and its own curves, along the line between the two charges' minima. A small v is a vacancy. These missed their lab check: half of 16 in HSE06 were 0.12 to 2.3 eV where the measured activation energy is under 0.09, so a high one doesn't show that the real capture is slow."], "members": [{"member": "(+1/0)", "note": "HSE06's is over 2.5."}, {"member": "(0/-1)", "note": "-1 is never the stable charge. Its own record has further notes. HSE06's and r²SCAN's rest on an extended curve."}, {"member": "(-1/-2)", "note": "-1 is never the stable charge. Its own record has further notes."}]}, {"quantity": "the classical barrier to capturing a hole, in eV, where the level is in the gap and the curves give one under 2.5", "methods_and_checks": ["DFT, in supercells of 120 to 224 sites, with the screened hybrid HSE06, r²SCAN with 1/ε∞ of exact exchange (DD-r²SCAN), the middle-range hybrid HISS and plain r²SCAN. Each has its own band edges and its own curves, along the line between the two charges' minima. A small v is a vacancy. These missed their lab check: half of 16 in HSE06 were 0.12 to 2.3 eV where the measured activation energy is under 0.09, so a high one doesn't show that the real capture is slow."], "members": [{"member": "(+1/0)", "note": "DD-r²SCAN's rests on an extended curve.", "DD-r²SCAN": 0.01, "HISS": 0.04}, {"member": "(0/-1)", "note": "-1 is never the stable charge. Its own record has further notes."}, {"member": "(-1/-2)", "note": "-1 is never the stable charge. Its own record has further notes. DD-r²SCAN's, HISS's and r²SCAN's rest on an extended curve."}]}]}